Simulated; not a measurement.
{"property": "capture of carriers at a defect's level", "host": "germanium", "formula": "Ge", "space_group": "Fd-3m", "defect": "C on a site of Ge next to a vacancy of Ge", "symbol": "C_Ge–v_Ge", "level": "(-1/-2)", "series": ["Capture at the levels of C_Ge–v_Ge in germanium", "Capture at the (-1/-2) level of C_Ge in germanium, alone and with a neighbouring defect", "Capture at the (-1/-2) level of v_Ge in germanium, alone and with a neighbouring defect"], "method": "Every value is calculated by DFT, and not measured, in our plane-wave PAW DFT code. Each is under its method's name: the screened hybrid HSE06; DD-r²SCAN, which is r²SCAN with a share of 1/ε∞ = 0.065 of unscreened exact exchange; the middle-range hybrid HISS; or plain r²SCAN, whose gap is too narrow. The cell has 216 sites, on the measured lattice (at 298 K, doi:10.1107/S0021889875010965), with a shifted 2×2×2 k-mesh and smooth cutoffs centred on 390 eV (HSE06, DD-r²SCAN, HISS and r²SCAN). The defect's runs and the band edges take large frozen cores for Ge. Each charge's start came from a search of many sites, shapes and spins in r²SCAN and HSE06, on an earlier build. HSE06 relaxed those starts. To find two states that a downhill path joins, one charge's structure is then given the other charge and relaxed. Each method relaxed both states at those spins, and followed each along the line through the minima, with closed shells kept unpolarised. Lower electronic states were searched for at both minima's structures, and not at the other points. The points take a looser SCF tolerance than the default, which moved a test's energy by under 0.2 meV. Where the carrier leaves its orbital on the defect, the difference of the two curves is extended as a straight line. Levels have Kumagai and Oba's correction (Phys. Rev. B 89, 195205), and count from that method's own band edges. Cross-sections follow Alkauskas, Yan and Van de Walle (Phys. Rev. B 90, 075202), on each method's anharmonic curves. All take HSE06's electron–phonon coupling with the bands within 26 meV of the edge, uncorrected for the cell's charge, and a point charge's Sommerfeld factor at HSE06's harmonic mean mass. That analysis is by our own code. There is no spin–orbit coupling, dispersion term, vibrational entropy or narrowing of the gap by vibrations.", "lab_check": {"result": "This kind missed most of the marks that were set before it was compared with measurements. Only its levels passed. The figures are HSE06's, mostly for Si, Ge and GaN, and no gate oxide or silicon nitride was checked.", "levels": "Passed in HSE06 and DD-r²SCAN, and missed in the other two. 55 of 57 were found, and missed by 0.13 eV on average (10% of the gap), and by up to 0.67. DD-r²SCAN's missed by 0.13, HISS's by 0.18 and r²SCAN's by 0.28. Differences within a host missed by 0.14 eV, which is 90% of their mean size, though those over 0.2 eV had the right sign in 93% of pairs. The only three in oxides (Ga₂O₃ and ZnO) were all about 0.4 eV too shallow (34 to 71% of their depth). HSE06's gaps of GaN and AlN are 8% too narrow, and the other hybrids' 5 to 16% too wide. Oxides' gaps may be further off.", "relaxation_energies": "Missed. 20 were too large by 0.17 eV on average (53% of the measured mean), as an offset and not a factor, and the other hybrids' were larger still. In GaN about 0.07 eV of that comes from how the measured ones are defined. Changes within a host were good to 28%, and those over 0.1 eV had the right sign in 96% of pairs. Ten phonon energies were 37% too low, largely as they leave out the ions beyond the cell.", "light": "Missed. All 16 energies were too low, by 0.45 eV on average (17%; DD-r²SCAN's missed by 12% and HISS's by 11%) and by up to 1.3 in ZnO, though changes over 0.2 eV within a host all had the right sign. Ten widths in GaN were within 11% on average, but their order was unreliable.", "cross_sections": "Missed badly. 30 of 44 got a value. The 16 that release under three times their relaxation energy were off by a median factor of 10, and by up to 10⁵. The other 14 were off by a median factor of about 6,000, and by up to 10¹⁰ or more, nearly all too low, as were all 7 at attractive centres.", "barriers": "Missed. The cross-sections' own had a value for only 11, which missed by 0.02 eV on average, or as much as their size. Of the 16 classical barriers on the curves, 8 were under 0.1 eV, and the rest were 0.12 to 2.3 eV. So a high barrier or a small cross-section here doesn't show that the real capture is slow."}, "known_error": "A random sample, of 69 levels of 25 defects, was repeated in HSE06 in a cell about twice as large, at one k-point. In gaps over 2 eV the levels moved by 0.3% of the gap on average, the relaxation energies by 1.5% of their mean and the barriers by 5% of theirs. In narrower gaps those were 1.3%, 7% and 27%, the last mostly in a few cases. Cross-sections typically moved under twofold, but at worst by over 10⁵ (in Ge). By the later, fuller set of those repeats, about one in nine distances between the minima, and one in seven Huang–Rhys factors, moved by 10% or more. Searching 26 crossings in all coordinates changed their barriers by about 20% of their mean, and lowered 5 by over 0.1 eV. In a small cell, VASP's HSE06 repeated 172 sums of the two relaxation energies to 0.3% of their mean in the wider gaps, and to 0.5% in the narrower. In one more it ended in another electronic state, and was 55% higher. A barrier that rests on an extended curve is rough. Searching 61 defects again, with three times the random moves, found a lower state at 7 of their 183 stable charges (4%).", "definitions": "Q is the mass-weighted distance along the straight line from the higher charge's minimum (x = 0) to the lower's (x = 1). A charge's relaxation energy is its energy at the other's structure above its own minimum. Its phonon energy is from the cell's curvature along Q about that minimum, and its Huang–Rhys factor counts the phonons in its relaxation. A barrier on the curves is the least classical energy at which the two states meet, with the carrier at its band's edge. Tunnelling or a crossing off the line can make a real activation energy far lower, and a repulsive centre's field adds to it. Marcus's is (released − λ)²/4λ, for the mean relaxation energy λ, where the two are within twofold. A capture is inverted if it releases more than the final charge's relaxation energy. Light's energies are vertical ones, between the level and that band's edge. They're given where they lie in the gap and both charges keep the carrier on the defect, and don't show that it glows. A width is at half height, for a Gaussian. It takes one vibration along the line for all those in the cell, and so is narrower than they would give wherever soft and stiff ones both take part. A cross-section is for direct capture by many phonons alone, into one final structure, and is the coefficient over √(3kT/m), with the density-of-states mass. It leaves out capture through excited or hydrogen-like states, other vibrations, Auger capture and light, so a real one can be far larger. The carrier is taken to be in its band, though many oxides trap holes by themselves. A host's atom between the sites, with an empty site beside it, has sometimes just swung aside by about 1 Å, with its bonds whole. A small v is a vacancy.", "notes_with_values_in_HSE06_unless_they_name_another_method": ["Some of these results are doubtful; see the notes after them."], "band_gap_eV": {"HSE06": 0.79, "DD-r²SCAN": 0.7, "HISS": 1.06, "r²SCAN": 0.45}, "level_above_valence_band_eV": {"HSE06": 0.43, "DD-r²SCAN": 0.37, "HISS": 0.57}, "distance_between_the_minima_u½Å": {"HSE06": 2.88, "DD-r²SCAN": 2.09, "HISS": 3.05}, "longest_move_of_an_atom_Å": {"HSE06": 0.13, "DD-r²SCAN": 0.1, "HISS": 0.14}, "states": [{"charge": -1, "net_spin_μB": 1, "structure_in_HSE06": "One C lies 0.55 Å from a 4-fold site of Ge, with 3 Ge at 1.99 Å. A 4-fold site of Ge is empty, 3.00 Å from the C.", "relaxation_energy_eV": {"HSE06": 0.07, "DD-r²SCAN": 0.04, "HISS": 0.11}, "phonon_energy_meV": {"HSE06": 9, "DD-r²SCAN": 9, "HISS": 10}, "Huang_Rhys_factor": {"HSE06": 7.5, "DD-r²SCAN": 4.1, "HISS": 10.0}}, {"charge": -2, "net_spin_μB": 2, "structure_in_HSE06": "One C lies 0.55 Å from a 4-fold site of Ge, with 3 Ge at 1.99 Å. A 4-fold site of Ge is empty, 3.00 Å from the C.", "relaxation_energy_eV": {"HSE06": 0.1, "DD-r²SCAN": 0.06, "HISS": 0.13}, "phonon_energy_meV": {"HSE06": 9, "DD-r²SCAN": 9, "HISS": 11}, "Huang_Rhys_factor": {"HSE06": 11.0, "DD-r²SCAN": 6.1, "HISS": 12.0}}], "electron_capture": {"reaction": "C_Ge–v_Ge(-1) + e⁻ → C_Ge–v_Ge(-2)", "centre": "repulsive", "energy_released_eV": {"HSE06": 0.36, "DD-r²SCAN": 0.34, "HISS": 0.5}, "barrier_rests_on_an_extended_curve_in": "DD-r²SCAN and HISS", "barrier_on_the_curves_eV": {"HSE06": 0.14, "DD-r²SCAN": 0.19, "HISS": 0.25}, "Marcus's_barrier_eV": {"HSE06": 0.23, "DD-r²SCAN": 0.44, "HISS": 0.3}, "emitted_light_eV": {"HSE06": 0.26, "DD-r²SCAN": 0.28, "HISS": 0.37}, "its_width_at_0_K_eV": {"HSE06": 0.08, "DD-r²SCAN": 0.06, "HISS": 0.09}, "absorbed_light_that_frees_the_carrier_eV": {"HSE06": 0.43, "DD-r²SCAN": 0.37, "HISS": 0.6}, "doubts_on_the_cross_section": "In HSE06 the capture releases over three times its relaxation energy, where one vibration gives far too little, and other routes usually take over.", "direct_multiphonon_cross_section_at_300_K_cm²": {"HSE06": 9.7e-18, "DD-r²SCAN": 1.6e-18, "HISS": 3.1e-19}, "its_range_among_the_hybrids_in_decades": 1.5, "in_HSE06": {"coupling_eV_per_u½Å": 0.0058, "coupling_taken_at": "C_Ge–v_Ge(-2)", "Sommerfeld_factor_at_300_K": 0.17, "coefficient_at_300_K_cm³_per_s": 2.4e-10, "cross_section_cm²": {"150 K": 1.5e-19, "450 K": 4.7e-17}, "its_activation_energy_near_300_K_eV": 0.12}}, "hole_capture": {"reaction": "C_Ge–v_Ge(-2) + h⁺ → C_Ge–v_Ge(-1)", "centre": "attractive", "energy_released_eV": {"HSE06": 0.43, "DD-r²SCAN": 0.37, "HISS": 0.57}, "barrier_on_the_curves_eV": {"HSE06": "not found, as the level stops moving", "DD-r²SCAN": "not found, as the level stops moving", "HISS": "not found, as too few points count"}, "Marcus's_barrier_eV": {"HSE06": 0.35, "DD-r²SCAN": 0.55, "HISS": 0.43}, "emitted_light_eV": {"HSE06": 0.36, "DD-r²SCAN": 0.33, "HISS": 0.46}, "its_width_at_0_K_eV": {"HSE06": 0.05, "DD-r²SCAN": 0.04, "HISS": 0.06}, "absorbed_light_that_frees_the_carrier_eV": {"HSE06": 0.53, "DD-r²SCAN": 0.43, "HISS": 0.7}, "no_cross_section": "The curves give none."}, "agreement_between_methods": {"the_level_lies": {"in the gap's upper half": "HSE06, DD-r²SCAN and HISS"}, "the_electron's_capture_is": {"inverted": "HSE06, DD-r²SCAN and HISS"}, "the_hole's_capture_is": {"inverted": "HSE06, DD-r²SCAN and HISS"}, "range_of_λ_among_the_hybrids_as_percent_of_its_mean": 85}, "atoms_in_HSE06": {"orbital_that_takes_the_carrier": "By Löwdin's projections at x = 0.5 and one k-point, which can make like atoms differ, it has 21% on Ge4 (mostly p), 9% on Ge5 (mostly p) and 6% on Ge8 (mostly p), and 25% on the half of the atoms that is furthest from the defect.", "bonds_and_near_distances_that_change_most_Å_from_-1_to_-2": ["Ge5–Ge4 2.971 → 3.099", "Ge5–Ge6 3.361 → 3.266", "Ge4–Ge6 3.358 → 3.266", "Ge4–Ge7 2.588 → 2.539", "Ge5–Ge8 2.587 → 2.539", "Ge7–Ge9 2.533 → 2.493", "Ge10–Ge8 2.533 → 2.493", "Ge9–Ge11 2.494 → 2.471", "Ge10–Ge12 2.494 → 2.471"], "shortest_distances_between_a_vacancy's_neighbours_Å": ["Ge–Ge 2.97 → 3.10 (4.00 in the perfect crystal)", "Ge–Ge 3.36 → 3.27 (4.00 in the perfect crystal)", "Ge–Ge 3.36 → 3.27 (4.00 in the perfect crystal)", "Ge–C 4.16 → 4.13 (4.00 in the perfect crystal)", "Ge–C 4.25 → 4.18 (4.00 in the perfect crystal)", "Ge–C 4.25 → 4.18 (4.00 in the perfect crystal)"], "columns": "atom | place at x = 0, in Å from the defect's middle | move to x = 1, in Å | moments at x = 0 and 1, in μB", "nearest_atoms": ["C1 | -0.87 0.87 0.87 | 0.00 -0.01 0.00 | 0.52 0.52", "Ge1 | 0.59 1.83 1.81 | 0.01 -0.02 0.00 | 0.03 0.03", "Ge2 | -1.81 1.83 -0.59 | 0.00 -0.02 -0.01 | 0.03 0.03", "Ge3 | -1.82 -0.60 1.82 | 0.01 -0.01 -0.01 | 0.03 0.03", "Ge4 | -0.17 -2.25 -1.94 | -0.04 0.12 -0.05 | 0.00 0.16", "Ge5 | 1.94 -2.25 0.17 | 0.05 0.12 0.04 | 0.00 0.16", "Ge6 | 2.05 0.28 -2.05 | -0.02 -0.03 0.02 | 0.01 0.04", "Ge7 | -1.74 -0.89 -3.48 | -0.06 -0.03 -0.07 | 0.00 0.06", "Ge8 | 3.48 -0.89 1.74 | 0.07 -0.03 0.06 | 0.00 0.06", "Ge9 | -3.25 -2.26 -4.99 | -0.05 0.00 -0.04 | 0.00 0.03", "Ge10 | 4.99 -2.26 3.25 | 0.04 0.00 0.05 | 0.00 0.03", "Ge11 | -4.72 -0.87 -6.46 | -0.03 0.00 -0.03 | 0.00 0.02", "Ge12 | 6.45 -0.88 4.72 | 0.03 0.00 0.03 | 0.00 0.02"]}, "curves_in_HSE06": {"columns": "x | Q in u½Å | the cell's energy in eV above its own minimum, of C_Ge–v_Ge(-1) | of C_Ge–v_Ge(-2). Brackets mark a point that the curve leaves out, as one charge's electrons are changing their state there or before it, and a dash one that wasn't obtained.", "points": ["-4.76 | -13.72 | 2.619 | –", "-3.57 | -10.30 | 1.412 | (1.992)", "-2.43 | -6.99 | 0.619 | (1.171)", "-1.32 | -3.79 | 0.171 | 0.556", "0.00 | 0.00 | 0.000 | 0.100", "0.25 | 0.72 | 0.005 | 0.056", "0.50 | 1.44 | 0.020 | 0.024", "0.75 | 2.16 | 0.042 | 0.006", "1.00 | 2.88 | 0.070 | 0.000", "2.21 | 6.38 | (0.228) | 0.074", "4.46 | 12.85 | – | 0.841", "5.25 | 15.12 | – | 1.410", "6.46 | 18.60 | – | 2.596"]}, "host_crystal": {"primitive_cell_Å": ["0.0000 2.8289 -2.8289", "-2.8285 -2.8288 0.0000", "0.0000 2.8289 2.8289"], "supercell_matrix": [[3, 6, 3], [3, 0, 3], [3, 0, -3]], "nearest_image_Å": 17, "means_over_directions_in_HSE06": {"optical_permittivity": 15.36, "static_permittivity": 15.4}, "masses_of_one_band_and_valley_in_HSE06": {"electron": {"density_of_states": 0.21, "harmonic_mean": 0.12}, "hole": {"density_of_states": 0.39, "harmonic_mean": 0.077}}}, "notes_on_the_results": {"notes_with_values_in_HSE06_unless_they_name_another_method": ["In the search for starts C_Ge–v_Ge(-1) had another spin within 0.1 eV, so its spin is undecided.", "C_Ge–v_Ge(-2) has parallel spins that are shared among several atoms, which a hybrid's single determinant may favour too much.", "In HSE06 and DD-r²SCAN the level stops moving along the line before it reaches the valence band. An excited state, which an extended curve may follow, or other motions could still take it there, so this doesn't show that holes are captured slowly.", "In HSE06 and DD-r²SCAN part of the carrier's orbital lies far from the defect's middle, so its values may depend on the cell's size.", "In r²SCAN a carrier spread over the cell on relaxing, so there are no values."]}, "run_times": ["HSE06 relaxation and search for lower electronic states in our DFT code, 3 runs (215 atoms): 42 to 69 s each on one H200.", "HSE06 in our DFT code: both charges' relaxations, the points of both curves, and the searches for lower electronic states (215 atoms): 435 s on one H200.", "HSE06 relaxation of the perfect supercell, and band edges in the primitive cell, in our DFT code (216 atoms): 19 s on one H200.", "HSE06 electron–phonon couplings with the band edges in our DFT code (215 atoms): 364 s on one H200.", "DD-r²SCAN in our DFT code: both charges' relaxations, the points of both curves, and the searches for lower electronic states (215 atoms): 645 s on one H200.", "DD-r²SCAN relaxation of the perfect supercell, and band edges in the primitive cell, in our DFT code (216 atoms): 21 s on one H200.", "HISS in our DFT code: both charges' relaxations, the points of both curves, and the searches for lower electronic states (215 atoms): 517 s on one H200.", "HISS relaxation of the perfect supercell, and band edges in the primitive cell, in our DFT code (216 atoms): 32 s on one H200.", "r²SCAN in our DFT code: both charges' relaxations, the points of both curves, and the searches for lower electronic states (215 atoms): 4,001 s on 32 vCPUs (AMD EPYC).", "r²SCAN relaxation of the perfect supercell, and band edges in the primitive cell, in our DFT code (216 atoms): 46 s on 32 vCPUs (AMD EPYC)."]}